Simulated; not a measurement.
{"formula": "Mg4Cu2In3", "space_group": "C2/m", "property": "electric field gradients and quadrupole couplings", "method": {"name": "r²SCAN", "program": "dft", "known_error": "In our tests on 74 crystals, 83 quadrupole couplings of various elements lay typically 10% from the measured ones, and within 25% four times in five, though small ones can be far off."}, "notes": ["The gradients are for atoms at rest. Vzz is the tensor's principal value of largest size. A coupling is the size of eQVzz/h, for the isotope's tabulated quadrupole moment Q (Stone, IAEA, INDC(NDS)-0833, 2021). A site's number counts its element's sites in the structure's order.", "Spin–orbit coupling is left out, which can move the gradients at and beside In. In our tests it moved some heavy elements' by next to nothing, and Bi's in Bi₂Se₃ by over half."], "caution": "Some of these results are doubtful; see the notes after them.", "values": {"sites": {"Mg1": {"Vzz_1e21_V_per_m2": -0.67, "asymmetry": 0.52, "isotope": "25Mg", "quadrupole_coupling_size_MHz": 3.22, "highest_NQR_line_MHz": 0.922}, "Mg2": {"Vzz_1e21_V_per_m2": -0.93, "asymmetry": 0.18, "isotope": "25Mg", "quadrupole_coupling_size_MHz": 4.47, "highest_NQR_line_MHz": 1.33}, "Cu": {"Vzz_1e21_V_per_m2": -0.93, "asymmetry": 0.63, "Vzz_axis": "along b", "isotope": "63Cu", "quadrupole_coupling_size_MHz": 4.94, "highest_NQR_line_MHz": 2.63}, "In1": {"Vzz_1e21_V_per_m2": 12.3, "asymmetry": 0.91, "isotope": "115In", "quadrupole_coupling_size_MHz": 229, "highest_NQR_line_MHz": 35.5}, "In2": {"Vzz_1e21_V_per_m2": 10.6, "asymmetry": 0.27, "isotope": "115In", "quadrupole_coupling_size_MHz": 199, "highest_NQR_line_MHz": 32.9}}}, "structure": {"cell": {"a": 14.016, "b": 4.438, "c": 5.806, "beta": 93.43}, "sites": [["Mg", "4i", 0.2131, 0, 0.1539], ["Mg", "4i", 0.4143, 0, 0.65], ["Cu", "4i", 0.4062, 0, 0.1269], ["In", "2a", 0, 0, 0], ["In", "4i", 0.1563, 0, 0.6477]], "relaxed_in": "r²SCAN", "starting_structure": "a calculated one from the Alexandria database"}, "ground_state": {"method": "r²SCAN", "program": "dft", "energy_above_hull_meV_per_atom": 52, "magnetic_order": "none"}, "notes_on_the_results": {"notes": ["By Löwdin's projections, Cu's d orbitals hold 9.79 electrons, and dxy + dx²−y² − (dxz + dyz)/2 − dz² is +0.03, with z along the axis of Vzz. These counts move charge from anions to cations, so they compare only between sites with like neighbours, and to about 0.03 electron. A positive imbalance makes Vzz more positive, but uneven p orbitals, which aren't counted, often outweigh it.", "At Mg1, Mg2, In1 and In2, a coarser mesh of k-points may change the gradient by up to a quarter, or by 0.04 × 10²¹ V/m² where it is small.", "Where the asymmetry is near 1, Vzz's sign and axis say little."]}, "run_times": {"this_property": ["r²SCAN single point with electric field gradients, 2 runs (9 atoms): 17 s (1,152 k-points) and 31 s (2,240 k-points) on 16 vCPUs (AMD EPYC).", "r²SCAN single point (9 atoms, 540 k-points): 16 s on 16 vCPUs (AMD EPYC).", "Together these used 17 vCPU-minutes."]}}